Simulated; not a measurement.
{"formula": "Ca6Sn2O", "space_group": "Fm-3m", "property": "band gap under pressure", "method": {"name": "r²SCAN, from cells of slightly less and more volume with the shape and atoms relaxed, at 0 K", "program": "dft", "known_error": "In our tests of r²SCAN on nine mostly stiff crystals without moments, the gap's dE/d ln V was on average 1.0 eV from the measured one and its dE/dP 7 meV per GPa, though a soft crystal's error per GPa can be many times that."}, "notes": ["The slopes leave out spin–orbit coupling, which can change them."], "caution": "Some of these results are doubtful; see the notes after them.", "structure": {"cell": {"a": 9.831}, "sites": [["Ca", "24e", 0.2441, 0, 0], ["Sn", "8c", 0.25, 0.25, 0.25], ["O", "4a", 0, 0, 0]], "relaxed_in": "r²SCAN", "starting_structure": "a calculated one from the Alexandria database"}, "values": {"gap_slope_with_pressure_meV_per_GPa": -17.7, "gap_slope_with_log_volume_eV": 0.77, "least_direct_gap_slope_with_log_volume_eV": 1.37, "hydrostatic_bulk_modulus_GPa": 43.8}, "ground_state": {"method": "r²SCAN", "program": "dft", "energy_above_hull_meV_per_atom": 30, "band_gap_eV": 0.43, "band_gap_with_spin_orbit_eV": 0.43, "magnetic_order": "none"}, "notes_on_the_results": {"notes": ["With 2% less and more volume (steps of 0.02 in ln V), and the shape and atoms relaxed, the pressure changes by +0.91 and −0.84 GPa, which is a bulk modulus of 43.8 GPa.", "The r²SCAN gap changes by −16 meV when squeezed and by +15 meV when stretched, so dE/d ln V is 0.77 eV and dE/dP is −17.7 meV per GPa.", "The least direct gap changes by −28 meV when squeezed and by +26 meV when stretched, so its dE/d ln V is 1.37 eV and its dE/dP is −31.3 meV per GPa.", "A slope of under 1 eV in the volume is within the method's error, so even its sign is unsure.", "The remaining notes are on the crystal's structure and ground state.", "In r²SCAN, a gap as narrow as this crystal's is often half the real one, or less."]}, "run_times": {"this_property": ["r²SCAN relaxation in a fixed cell, 3 runs (9 atoms, 6×6×6 k-mesh): from 11 s (1 step) to 17 s (3 steps) on 4 vCPUs (AMD EPYC), summing to 44 s.", "r²SCAN single point with band energies, 3 runs (9 atoms, 5×5×5 k-mesh, bands at 23 k-points): 9 to 11 s each on 4 vCPUs (AMD EPYC), summing to 30 s.", "Together these used 4.9 vCPU-minutes."]}}